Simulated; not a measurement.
{"formula": "BaAu2SbAs", "space_group": "P2_1/m", "property": "surface energy and work function", "of": {"face": "(0 0 1)", "termination": "half a plane of Au, with Sb at 1.38 Å beneath it as cut"}, "method": {"name": "r²SCAN+rVV10 on a slab", "program": "dft", "known_error": "In our r²SCAN tests, work functions were 0.2 eV too low on average and up to 0.7 (37 faces of 16 crystals), and five elements' mean surface energies within 21% of measurement; compounds' are untested."}, "notes": ["The surface stress is rough: in our test on one face of a metal, it went from 0.8 to 1.9 N/m with the mesh and the thickness.", "The cut leaves half of one plane on each side, and a face that ends in a whole plane can have very different values.", "The cut breaks 17.2 Au–Sb (2.81 to 2.82 Å), 17.2 Ba–Au (3.40 to 3.97 Å) and 4.3 Au–Au (3.01 Å) bonds per nm², for the two new faces together.", "The slab is bare and stoichiometric. A learned potential (PET-OMat) chose its cut and starting positions, from which r²SCAN+rVV10 relaxed it. A reconstruction may have been missed, and no other thickness was tried.", "The values leave out spin–orbit coupling."], "structure": {"cell": {"a": 4.886, "b": 4.757, "c": 10.537, "beta": 91.39}, "sites": [["Ba", "2e", 0.2377, 0.25, 0.2618], ["Au", "2e", 0.2527, 0.25, 0.6066], ["Au", "2e", 0.8121, 0.25, 0.0018], ["Sb", "2e", 0.3048, 0.25, 0.869], ["As", "2e", 0.7495, 0.25, 0.5012]], "relaxed_in": "r²SCAN+rVV10", "starting_structure": "a calculated one from the Open Quantum Materials Database", "slab": {"atoms": 20, "thickness_A": 10.5, "surface_cell": {"a": 6.82, "b": 6.82, "gamma": 88.5}}}, "values": {"surface_energy_J_per_m2": 0.8, "work_function_eV": 4.98, "tensile_surface_stress_averaged_over_directions_N_per_m": 0.3, "outer_atoms_move_out_from_slab_middle_A": {"Au": -0.68}}, "ground_state": {"method": "r²SCAN+rVV10", "program": "dft", "energy_above_hull_meV_per_atom": 0, "magnetic_order": "none"}, "run_times": {"this_property": ["The learned potential PET-OMat, first guess at the structure, which DFT may not use (10 atoms): 10 s on 4 vCPUs (Intel Xeon).", "The learned potential PET-OMat, screening and relaxations of candidate slabs, 4 runs (at most 112 atoms): from 35 s (1 face) to 4.0 min (14 faces) on 16 vCPUs, summing to 5.8 min.", "r²SCAN+rVV10 relaxation in a fixed cell, 4 runs (cell with vacuum): from 74 s (30 atoms, 32 k-points, 5 steps) to 2.5 min (30 atoms, 32 k-points, 7 steps) on 16 vCPUs (Intel Xeon), summing to 6.5 min.", "r²SCAN+rVV10 single point, 7 runs: from 32 s (10 atoms, 1,008 k-points) to 3.9 min (30 atoms, 72 k-points, cell with vacuum) on 16 vCPUs (Intel Xeon), summing to 13 min.", "Together these used 6.7 vCPU-hours.", "These runs were for 4 cuts of its faces together."]}}